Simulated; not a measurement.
{"formula": "BiAlO3", "space_group": "P4mm", "property": "electronic permittivity and Born charges", "method": {"name": "HSE06 perturbation theory, with the ions held, on the structure from r²SCAN", "program": "dft", "known_error": "In our tests of HSE06 on 19 crystals without moments, the electronic permittivity was typically 2% from the measured one, and at worst 35% too low."}, "notes": ["The indices and the reflectance, at normal incidence, hold well below the gap and above the vibrations, and the polarisability is by Clausius and Mossotti's relation. A single permittivity is a mean over directions, and the single index and the reflectance follow from the mean electronic permittivity. The principal indices are listed lowest first, and the birefringence is their spread.", "Tensors have x along a and y in the plane of a and b, and a Born tensor is that of the atom at its site's listed position, with a row for each direction of the field. An element's sites are numbered in the structure's order.", "The structure's stability wasn't tested in HSE06.", "The values leave out spin–orbit coupling.", "The remaining notes are on the crystal's structure and ground state.", "With spin–orbit coupling a gap in r²SCAN is usually too narrow, so it needn't be nearer the real one than the gap without."], "caution": "The crystal's structure or ground state is in some doubt; see the notes after the results.", "values": {"electronic_permittivity": 4.99, "refractive_index": 2.23, "principal_refractive_indices": [2.043, 2.322, 2.322], "birefringence": 0.279, "reflectance_below_the_gap": 0.145, "electronic_polarisability_Å3_per_formula_unit": 8.04, "electronic_permittivity_tensor": [[5.39, 0, 0], [0, 5.39, 0], [0, 0, 4.17]], "born_charges_e": [{"site": "Bi", "mean": 4.78, "tensor": [[5.58, 0, 0], [0, 5.58, 0], [0, 0, 3.17]]}, {"site": "Al", "mean": 3.0, "tensor": [[2.8, 0, 0], [0, 2.8, 0], [0, 0, 3.4]]}, {"site": "O1", "mean": -2.8, "tensor": [[-3.05, 0, 0], [0, -3.05, 0], [0, 0, -2.32]]}, {"site": "O2", "mean": -2.49, "tensor": [[-3.03, 0, 0], [0, -2.3, 0], [0, 0, -2.13]]}]}, "structure": {"cell": {"a": 3.624, "c": 4.497}, "sites": [["Bi", "1a", 0, 0, 0], ["Al", "1b", 0.5, 0.5, 0.4384], ["O", "1b", 0.5, 0.5, 0.8315], ["O", "2c", 0.5, 0, 0.3231]], "relaxed_in": "r²SCAN", "starting_structure": "a calculated one from the Open Quantum Materials Database"}, "ground_state": {"method": "r²SCAN", "program": "dft", "energy_above_hull_meV_per_atom": 54, "magnetic_order": "none"}, "notes_on_the_results": {"notes": ["The remaining notes are on the crystal's structure and ground state.", "Another structure of this formula, one built by analogy with a form of BiGaO₃, in space group Pcca, lies 8 meV per atom below the crystal.", "Without spin–orbit coupling, a wide gap in r²SCAN of an oxide of Bi is typically within about 10% of the measured edge of absorption."]}, "run_times": {"this_property": ["HSE06 single point (5 atoms, 64 k-points): 5 s on 16 vCPUs (Intel Xeon).", "HSE06 DFPT permittivity and Born charges with their ground state (5 atoms, 64 k-points, further k-points of its own for the field's response): 14 s on 16 vCPUs (AMD EPYC).", "Together these used 5.1 vCPU-minutes."]}}